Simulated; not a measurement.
{"formula": "Nd3AgSiS7", "space_group": "P6_3", "property": "relaxed structure and formation energy", "method": {"name": "r²SCAN", "program": "our DFT code", "known_error": "On compounds of trivalent lanthanides with 4f in the core in our tests, it missed measured volumes by 1.5% and five formation enthalpies by 0.1 eV per atom on average. Its competing phases and elements may have used any of our builds. Put on one zero, their energies agreed within 0.13 meV per atom in nine of ten, but about one magnetic run in fifty ended in another state."}, "notes": ["A learned potential took the relaxation's first steps, and DFT finished it. No distortion of lower symmetry was looked for, except any that an order of spins or orbitals brings, so the crystal may be unstable against one.", "The hull is built from a list of measured and predicted phases of these elements, in the same method. Most of those were relaxed by a learned potential and then loosely by DFT, which in a few left the potential's cell as it was.", "A label such as S1 counts that element's sites, in the structure's order.", "Our list of phases has no other structure of this formula, so none was compared.", "Nd is calculated as trivalent, with its 4f electrons held in the core, so their moment and levels are left out. Its PAW file is pslibrary's, regenerated with an added f projector that was set by agreement with VASP.", "Holding 4f in the core leaves false steps in formation energy from one lanthanide to the next. The energy above the hull mostly cancels these steps. A frozen 4f shell overstates the lanthanides' contraction. In our r²SCAN tests against measured cells, insulators' volumes were typically 2% too large with Pr or Nd and 1 to 2% too small with Dy to Tm, against 0.5% too large with Y, La or Lu.", "r²SCAN puts Cu's and Ag's filled d levels too high, so such a compound's gap is typically 0.6 to 1.1 eV too narrow, and can close."], "structure": {"cell": {"a": 10.33, "c": 5.756}, "sites": [["Ag", "2a", 0, 0, 0], ["Nd", "6c", 0.1228, 0.3598, 0.4626], ["Si", "2b", "1/3", "2/3", 0.8732], ["S", "2b", "1/3", "2/3", 0.2383], ["S", "6c", 0.09, 0.2673, 0.9762], ["S", "6c", 0.1163, 0.5915, 0.7289]], "relaxed_in": "r²SCAN", "before_relaxation": {"source": "a calculated one from the Materials Project", "space_group": "P6_3", "cell": {"a": 10.322, "c": 5.758}, "sites": [["Ag", "2a", 0, 0, 0], ["Nd", "6c", 0.1226, 0.3597, 0.4577], ["Si", "2b", "1/3", "2/3", 0.8681], ["S", "2b", "1/3", "2/3", 0.2328], ["S", "6c", 0.0901, 0.2672, 0.973], ["S", "6c", 0.1161, 0.5914, 0.724]]}}, "values": {"formation_energy_eV_per_atom": -1.76, "energy_above_hull_meV_per_atom": 0, "band_gap_eV": 2.05, "gap_is_direct": false, "least_direct_gap_eV": 2.22, "density_g_per_cm3": 4.95, "volume_Å3_per_atom": 22.16, "magnetic_order_without_4f_moments": "none", "dimensions_of_bonding": 3, "is_polar": true, "nearest_neighbours_Å": {"Si–S": 2.1, "Ag–S": 2.44, "Nd–S": 2.87}, "neighbours": {"Ag": "3 S at 2.44 Å, 2 Ag at 2.88 Å and 3 Nd at 3.28 Å [AgS₃ trigonal plane]", "Nd": "8 S at 2.87 to 3.09 Å and 1 Ag at 3.28 Å", "Si": "4 S (1 at 2.10 and 3 at 2.14 Å) [SiS₄ tetrahedron, angles 106 to 113°]", "S1": "1 Si at 2.10 Å and 3 Nd at 3.09 Å", "S2": "1 Ag at 2.44 Å and 4 Nd at 2.92 to 3.07 Å", "S3": "1 Si at 2.14 Å and 3 Nd (1 at 2.87, 1 at 2.99 and 1 at 3.07 Å)"}, "shortest_distances_of_other_pairs_Å": {"Nd–Si": 3.67}, "lowest_mixture_of_other_formulas": [{"formula": "Nd4Si3S12", "space_group": "P2_1/c", "share_of_atoms": 0.462, "formation_energy_eV_per_atom": -1.666, "structure_is_by_analogy": true}, {"formula": "Nd2S3", "space_group": "Pnma", "share_of_atoms": 0.382, "formation_energy_eV_per_atom": -2.39, "structure_is_from": "the Materials Project"}, {"formula": "Ag8SiS6", "space_group": "Pna2_1", "share_of_atoms": 0.156, "formation_energy_eV_per_atom": -0.295, "structure_is_from": "the Materials Project"}], "energy_above_that_mixture_meV_per_atom": -31}, "notes_on_the_results": {"notes": ["Through its 3 S, Ag shares edges with 3 Nd, and corners with 6 Nd. Through its 8 S, Nd shares faces with 2 Nd, edges with 1 Ag, 4 Nd and 1 Si, and corners with 2 Ag, 6 Nd and 2 Si. Through its 4 S, Si shares edges with 3 Nd, and corners with 6 Nd.", "The formation energy is relative to fcc Ag, double hcp Nd, diamond Si and orthorhombic S₈.", "The relaxed crystal is itself among the listed phases, one from the Materials Project, and the Materials Project or the COD lists a sample in its space group.", "No moments survive from a start with parallel spins.", "The band gap is indirect, from a point near k = (0, 0, 0.29) to K. The least direct gap lies at a point near k = (0.33, 0.17, 0). Here k is in the reciprocal axes of the conventional cell."]}, "run_times": {"relaxation_and_ground_state": ["The learned potential PET-OMat, first guess at the structure, which DFT may not use (24 atoms): 8 s on 4 vCPUs (AMD EPYC).", "Our DFT code, r²SCAN single point (24 atoms, 36 k-points, spin-polarised): 48 s on 4 vCPUs (AMD EPYC).", "Our DFT code, r²SCAN single point (24 atoms, 112 k-points): 14 s on 16 vCPUs (AMD EPYC).", "Our DFT code, r²SCAN relaxation (24 atoms, 36 k-points, 6 steps): 20 s on 16 vCPUs (AMD EPYC).", "Our DFT code, r²SCAN single point with band energies, 2 runs (24 atoms, 36 k-points): 16 s (bands at 21 k-points) and 21 s (bands at 37 k-points) on 16 vCPUs (AMD EPYC).", "Together these used 23 vCPU-minutes."]}}